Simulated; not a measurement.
{"conductor": "Ag (fcc)", "boundary": "Σ3 (111)[1-10] symmetric tilt boundary (the coherent twin)", "disorientation_deg": 60.0, "series": ["The resistance of grain boundaries in Ag (fcc): symmetric tilt about [1-10]", "The resistance of grain boundaries in Ag (fcc): symmetric tilt about [11-2]", "The resistance of grain boundaries in Ag (fcc): twist on (111)", "The resistance of grain boundaries in Ag (fcc): the misorientation of the (111) twin, on other planes through [1-10]", "The resistance of the Σ3 (111)[1-10] symmetric tilt boundary in cubic conductors"], "method": "Landauer transmission at zero bias between two semi-infinite perfect crystals, from plane-wave PAW DFT in our DFT code, in r²SCAN, PBEsol and LAK (the meta-GGA of Lebeda, Aschebrock and Kümmel), all on one structure. The junction's potential comes from a slab of 21 atoms, with about 15 Å or more of each crystal, k-points that span 38 Å or more, a Gaussian smearing of 0.1 eV and no search for lower electronic states. Each crystal's potential comes from a bulk run of its own. The plane waves fade out smoothly around 420 eV in r²SCAN, 330 eV in PBEsol and 570 eV in LAK. The conductance per area, G, is averaged over the electrons' energies at 300 K, with the atoms at rest, and is summed over 409 inequivalent k-points in r²SCAN, which the program refined. With G₁ and G₂ the perfect crystals' ballistic conductances, the specific resistance is 1/G − (1/G₁ + 1/G₂)/2, a formula that takes the arriving electrons' directions to be randomised. 1 fΩ m² is 10⁻¹⁵ Ω m². In r²SCAN, PBEsol and LAK we left out the program's second self-consistent run, at 300 K and on refined k-points.", "structure_found_by": "The clean boundary is flat, ordered and at 0 K. 2,463 trials on interatomic potentials, ranked by the learned potential PET-MAD, proposed its forms. r²SCAN relaxed the best in a periodic bicrystal, whose boundaries are about 14 Å apart, and this is the lowest that ended soundly, or the simplest that ties with it. It was then set between two perfect crystals at r²SCAN's lattice, which were held at the offset of that bicrystal's grains, and r²SCAN relaxed the 21 Å between them again, in a slab with about 7 Å or more of each.", "tests": "On 15 ordered grain boundaries in 11 conductors, 25 Å of each crystal in the slab changed the resistance by at most 0.5%. Relaxing a region about 10 Å thicker around each of those boundaries changed its resistance by at most 2%. As a second code, SIESTA with TBtrans repeated 200 of our smaller ordered boundaries in PBEsol, on the same structures and by the same formula. Of those, 95 had a guest, and 183 were drawn at random. It gave no result on 2 more. Our DFT code's whole resistance differed from SIESTA's by a median 1.3%, and by at most 20%.", "lab_check": "This method missed its lab check. As a share of what measured polycrystals show for each boundary crossed, which is itself uncertain by up to twofold, the median resistance of clean coincidence boundaries was about 90% in Al, 20% in Cu and 20% in Ni. Against less certain measurements it was about 50% in Au and 80% in Mo. Aluminium's coherent twin resisted 9 times as much as in its one measurement, in each of two programs. Earlier studies by this method missed too, as real boundaries in bulk metals resisted more than the calculated ones.", "results": {"r²SCAN": {"specific_resistance_fOhm_m2": 0.0111, "conductance_per_fOhm_m2": 0.8577, "perfect_crystal's_ballistic_conductance_per_fOhm_m2": 0.866, "percent_of_channels_reflected": 0.954, "program's_estimate_of_the_k_sum's_error_in_the_conductance_percent": 0.4}, "PBEsol": {"specific_resistance_fOhm_m2": 0.0145, "conductance_per_fOhm_m2": 0.852, "perfect_crystal's_ballistic_conductance_per_fOhm_m2": 0.863, "percent_of_channels_reflected": 1.23, "program's_estimate_of_the_k_sum's_error_in_the_conductance_percent": 0.5}, "LAK": {"specific_resistance_fOhm_m2": 0.00887, "conductance_per_fOhm_m2": 0.8614, "perfect_crystal's_ballistic_conductance_per_fOhm_m2": 0.868, "percent_of_channels_reflected": 0.764, "program's_estimate_of_the_k_sum's_error_in_the_conductance_percent": 0.3}}, "range_across_methods_as_percent_of_their_mean": 48.7, "resistivity_that_one_such_boundary_across_a_line_every_10_nm_would_add_uOhm_cm": {"r²SCAN": 0.111, "PBEsol": 0.145, "LAK": 0.0887}, "copper_calculated_likewise": {"boundary": "Σ3 (111)[1-10] symmetric tilt boundary", "specific_resistance_fOhm_m2": {"r²SCAN": 0.0266, "PBEsol": 0.0287, "LAK": 0.0271}, "this_boundary's_over_that": {"r²SCAN": 0.42, "PBEsol": 0.51, "LAK": 0.33}}, "the_boundary": {"about": "In r²SCAN, for the clean boundary in the periodic bicrystal. A bond joins atoms within 3.5 Å. An atom is disturbed if its neighbours lie, as a root mean square, over a tenth of the shortest bond from their places in either grain. So small an energy is sensitive to the k-points. ", "lattice_constants_A": [4.105, 4.105, 4.105], "energy_J_m2": 0.007, "excess_volume_A3_per_A2": 0.01, "repeat's_area_A2": 7.3, "the_boundary's_plane_is": "a mirror", "disturbed_atoms_per_nm2": 13.7, "net_bonds_missing_per_nm2": 0.0, "shortest_distances_A": {"bicrystal": {"Ag–Ag": 2.9}, "bulk": {"Ag–Ag": 2.9}}}, "its_electrons": {"method": "r²SCAN", "percent_reflected_at_0.15_eV_below_the_Fermi_level_at_it_and_0.15_eV_above": [1.2, 0.94, 0.83], "least_and_most_Bader_charge_e": {"between_the_crystals": {"Ag": [0.0, 0.0]}, "in_the_lower_crystal": {"Ag": 0.0}}}, "structure": {"repeat_in_the_plane_A": [[2.9027, 0.0, 0.0], [1.4514, 2.5138, 0.0]], "lower_crystal": {"fills_the_heights_below_A": 3.559, "vectors_A": [[1.4514, -2.5138, 0.0], [2.9027, 0.0, 0.0], [1.4514, -0.8379, 2.3701]], "atoms_A": [["Ag", 2.177, 1.257, 7.114]]}, "atoms_between_A": [["Ag", 3.628, 2.095, 4.744], ["Ag", 2.177, 1.257, 7.114], ["Ag", 0.726, 0.419, 9.484], ["Ag", 3.628, 2.095, 11.854], ["Ag", 2.177, 1.257, 14.229], ["Ag", 3.628, 2.095, 16.603], ["Ag", 0.726, 0.419, 18.973], ["Ag", 2.177, 1.257, 21.343], ["Ag", 3.628, 2.095, 23.713]], "upper_crystal": {"fills_the_heights_above_A": 24.898, "vectors_A": [[-1.4514, 2.5138, 0.0], [-2.9027, 0.0, 0.0], [-1.4514, 0.8379, 2.3701]], "atoms_A": [["Ag", 2.177, 1.257, 21.343]]}}, "run_times": ["r²SCAN relaxation between two leads, in our DFT code (15 atoms): 9 s on 16 vCPUs (Intel Xeon 6975P-C).", "r²SCAN transmission in our DFT code (21 atoms): 70 s on 16 vCPUs (Intel Xeon 6975P-C).", "PBEsol transmission in our DFT code (21 atoms): 37 s on 16 vCPUs (Intel Xeon 6975P-C).", "LAK transmission in our DFT code (21 atoms): 99 s on 16 vCPUs (Intel Xeon 6975P-C)."]}